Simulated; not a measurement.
{"formula": "Ca11Fe2N10", "space_group": "Cm", "property": "spontaneous polarisation and its reversal", "method": {"name": "r²SCAN, by the Berry phase along a path from a relaxed non-polar structure, at 0 K", "program": "The DFT code, with our own scripts for that structure, the path, the branch and the barrier", "known_error": "In our tests on 22 ferroelectric phases, the polarisation at 0 K was typically 28% from the one measured at finite temperature and usually too high, by half or more in all five with barriers under 5 meV per atom. At worst it was 6.6 times the measured one in SrBi₂Ta₂O₉ and 3.5 times in Sn₂P₂S₆, or 1.9 and 2.3 times other published values, which we took up only after seeing those misses. No measurement tests the barrier or the field."}, "notes": ["The polarisation is the change from the reference, a non-polar structure halfway to the reversed crystal, on the one branch that the Berry phase follows over 7 points of a path from there to the crystal, which are interpolated and not relaxed. It is the charge that this route carries, and one that moves other atoms, or turns whole molecules, can give another size or the opposite sign.", "The components add as vectors along the cell's oblique axes, and so aren't projections.", "The reference was relaxed with its symmetry held, and is given with its own axes, origin and order of sites.", "The shifts of the crystal's sites run from the reference to the crystal, and are measured from the mean of the N atoms.", "The reference is the top of the path. Another route could be easier.", "The ideal field comes from the path's steepest slope of the energy against the polarisation, with the whole crystal turning over at once. Real crystals switch at far lower fields, by moving the walls between domains, if they don't break down first.", "The search went on to far references, which take a large shear, or a shift of over 1.2 Å for some atom or 0.56 Å as a root mean square.", "Of five far references that were found, DFT was given only the one that a learned potential, PET-OMat, chose after relaxing each itself. No value here is the potential's.", "References were sought only in the crystal's primitive cell. An antipolar order that needs a larger cell wasn't tried, and could lie far lower, even below the crystal.", "The remaining notes are on the crystal's structure and ground state.", "r²SCAN can choose the wrong magnetic order, or give one to a crystal that really has none."], "caution": "The crystal's structure or ground state is in some doubt; see the notes after the results.", "values": {"spontaneous_polarisation_μC_per_cm2": 20.3, "switching_barrier_upper_bound_meV_per_atom": 28.4, "polar_well_depth_upper_bound_meV_per_atom": 28.4, "ideal_switching_field_upper_bound_MV_per_cm": 20.2, "its_components_along_the_axes_μC_per_cm2": {"a": 20.1, "c": -1.5}, "quanta_between_branches_μC_per_cm2": {"a": 25.1, "c": 49.1}, "shifts_along_the_polarisation_Å": {"Ca1": 1.06, "Ca2": 0.0, "Ca3": -0.19, "Ca4": -0.17, "Ca5": -0.01, "Ca6": 0.73, "Ca7": 0.54, "Fe1": 0.09, "Fe2": -0.33, "N1": -0.33, "N2": 0.08, "N3": 0.51, "N4": -0.35, "N5": -0.09, "N6": 0.06}, "reference_band_gap_eV": 0.75, "reference_energy_above_the_crystal_meV_per_atom": 28.4, "reference_structure": {"space_group": "C2/m", "cell": {"a": 6.402, "b": 10.094, "c": 12.496, "beta": 97.85}, "sites": [["Ca", "2a", 0, 0, 0], ["Ca", "4i", 0.371, 0, 0.37], ["Ca", "8j", 0.0395, 0.3051, 0.1276], ["Ca", "8j", 0.2236, 0.1925, 0.6138], ["Fe", "4i", 0.0625, 0, 0.7537], ["N", "4e", 0.25, 0.25, 0], ["N", "4h", 0, 0.3337, 0.5], ["N", "4i", 0.3306, 0, 0.7444], ["N", "8j", 0.0755, 0.1428, 0.274]]}}, "structure": {"cell": {"a": 6.299, "b": 10.379, "c": 12.311, "beta": 94.23}, "sites": [["Ca", "2a", 0, 0, 0], ["Ca", "2a", 0.201, 0, 0.3651], ["Ca", "2a", 0.4272, 0, 0.6211], ["Ca", "4b", 0.0271, 0.1933, 0.6135], ["Ca", "4b", 0.1055, 0.3048, 0.3818], ["Ca", "4b", 0.4068, 0.2082, 0.8672], ["Ca", "4b", 0.4541, 0.1994, 0.1214], ["Fe", "2a", 0.7825, 0, 0.2432], ["Fe", "2a", 0.8398, 0, 0.7507], ["N", "2a", 0.1048, 0, 0.7295], ["N", "2a", 0.5129, 0, 0.2537], ["N", "4b", 0.1619, 0.1978, 0.9972], ["N", "4b", 0.2025, 0.3567, 0.7342], ["N", "4b", 0.3157, 0.1661, 0.4969], ["N", "4b", 0.4138, 0.3578, 0.2673]], "relaxed_in": "r²SCAN", "starting_structure": "a calculated one from the Alexandria database"}, "ground_state": {"method": "r²SCAN", "program": "dft", "energy_above_hull_meV_per_atom": 38, "magnetic_order": "ferrimagnetic", "kind_of_order_is_decided_in_this_method": false}, "notes_on_the_results": {"notes": ["The path has a gap at every point that was calculated.", "A far one, in space group P-1, lies 352 meV per atom above the crystal. It gives no polarisation, since its moments aren't the crystal's.", "The remaining notes are on the crystal's structure and ground state.", "The magnetic order is undecided, since the lowest states are too close to rank with confidence. Its opposed Fe moments are equal, as in an antiferromagnet, and it counts as ferrimagnetic only because no symmetry relates their sites.", "The gap depends on the order: in r²SCAN and on the same k-points, another state, with a net moment of 4.0 μB per formula unit, has a gap that is 0.06 eV narrower.", "Without a U, the gap in r²SCAN of a compound with moments on an open d shell can be several times too narrow."]}, "run_times": {"this_property": ["r²SCAN relaxation, 3 runs (23 atoms, spin-polarised): from 35 s (60 k-points, 2 steps) to 72 s (60 k-points, 10 steps) on 16 vCPUs (AMD EPYC), summing to 2.5 min.", "r²SCAN single point, 2 runs (23 atoms, spin-polarised): 35 s (120 k-points) and 50 s (108 k-points) on 16 vCPUs (AMD EPYC).", "r²SCAN single point with band energies, 6 runs (23 atoms, spin-polarised): from 46 s (120 k-points, bands at 15 k-points) to 1.7 min (120 k-points, bands at 109 k-points) on 16 vCPUs (AMD EPYC), summing to 6.9 min.", "r²SCAN single point with Berry-phase polarisation, 7 runs (23 atoms, 50 k-points, spin-polarised): 20 to 26 s each on 16 vCPUs (AMD EPYC), summing to 2.6 min.", "The learned potential PET-OMat, screening of polarisation-switching paths (23 atoms, 5 paths): 48 s on 4 vCPUs (AMD EPYC).", "Together these used 3.6 vCPU-hours."]}}